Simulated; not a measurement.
{"property": "core-level binding energies and their shifts (XPS)", "surface": "bare Co(0001)", "species": "Si(nPr)Cl3 (trichloro(propyl)silane), after a reaction on the surface. It is split into C3H7ClSi (bonded to the surface's Co) and 2 × Cl (bonded to the surface's Co). Within the adsorbate 2 Si–Cl bonds opened.", "structure_from": "r²SCAN+rVV10 in our DFT code relaxed it, after a search with a learned potential. That search was for the whole adsorbate and met this product on the way, so other products may lie lower, and the barrier to it wasn't calculated. In that functional it lies at -2.73 eV from the clean slab and the free adsorbate.", "series": ["Core levels of the products of the adsorption of Si(nPr)Cl3 on the close-packed faces of bare metals, changing the metal", "Core levels of the products of the adsorption of Si(nPr)Cl3 on the metals, nitrides and oxides that meet in selective deposition, changing the surface"], "slab": "The slab was cut from the bulk crystal, with 4 atomic layers. The lowest 2 are held at the bulk's places. Here its cell has 64 Co, Si, 3 C, 7 H and 3 Cl in all, on 0.84 nm², which makes 1.19 of the added species per nm².", "definition": "A binding energy is the energy that takes one electron out of that atom's core shell, with the other electrons relaxed and the nuclei held, as in the main line of an X-ray photoelectron spectrum (XPS). It counts from the Fermi level. For a shift from a gas, the clean face's work function is added. A shift is this line less the other, so that a positive one is a higher binding energy. Its initial-state part is the change in the depth of the shell's Kohn–Sham level without a hole, and its final-state part is the rest, which is negative where the hole is better screened. Satellites, multiplets and vibrations are left out.", "method": "Plane-wave PAW DFT in VASP 6.6.1, in r²SCAN, RPBE and PBEsol, all on that one structure, with a cutoff of 450 eV, real-space projectors, Gaussian smearing of 0.15 eV, a shifted 3×3 mesh, and the Coulomb kernel cut off across the vacuum. The PAW files are Co, Si_GW, C, H and Cl_GW. Each energy is the difference of two self-consistent total energies, with and without the hole (ΔSCF). The hole is spherical and has no spin, and the rest of the core is frozen. The runs are spin-polarised, with a free moment. The electron goes to the Fermi level. Our own classical correction, for a charge and its mirror image with the calculated dipole, takes out the repulsion of the hole's periodic images. Charges are Bader's, from critic2, and count the hole's own. They're only a rough guide to a shift, since a hole makes its atom's basin swell, and the border between two atoms of one element moves easily. So a species' gain of Bader electrons overstates what the hole draws from the slab, most of all where its atom is bonded to the surface. A bond here is a distance within about 0.4 Å of the sum of two covalent radii. For H that is 0.3 Å, so a line's fragment may be named without an H that bridges to the surface.", "scale": "The calculation gives only differences, so each functional is made to match one measured line of each element, which no shift depends on: Si 2p3/2 at 107.1 eV in SiH4 gas (our estimate from the 107.3 eV that Ozaki et al., 2016 give for Si 2p, which we take for the doublet's centre); Cl 2p3/2 at 207.39 eV in HCl gas (as given by Beach, 1985); C 1s at 290.84 eV in CH4 gas (as given by Wang and Chong, 2025); Co 2p3/2 at 778.06 eV from the Fermi level in CoTe₂ (as given by Shelke et al., 2025).", "known_errors": "Our lab check was on faces of metals, clean and with atoms or small molecules. r²SCAN missed 19 measured shifts of the substrate's own top atoms by 0.07 eV on average, or 20% of their mean size (RPBE by 0.06 eV and PBEsol by 0.06 eV), and by 0.1 at most, and had the right sign in 15 of the 15 of 0.2 eV or more. It missed 34 binding energies by 0.20 eV on average, or 0.05% (RPBE by 0.26 eV and PBEsol by 0.27 eV), and by 0.7 at most. In a change of those from one species or surface to another it missed by 0.29 eV, or 23% of the changes' mean size. That met our own marks. It had no case like this one, with such a species on this sort of substrate, so these values' errors may be larger. The scale of Co is set in a metallic crystal, and carries over to other materials less well. On such scales r²SCAN's binding energies of gases were off from measurements by -0.1 to +0.1 eV for Sn, -1.2 to -0.3 eV for Ti, -1.1 to -0.3 eV for Cr, +0.3 to +0.4 eV for Fe and +0.2 to +0.9 eV for Co (at most 0.3%), and no other element was tested. A distance between such a line and another element's has that error too, and shifts between like compounds should be surer. On the molecules by which we chose the PAW files, r²SCAN's shifts differed on average from those of all-electron PySCF, whose whole core relaxes, by 0.18 eV for Si (7%; 6 molecules; 0.11 eV in the final-state part alone), 0.09 eV for Cl (3%; 7 molecules; 0.03 eV in the final-state part alone), 0.05 eV for C (1%; 10 molecules; 0.03 eV in the final-state part alone) and 0.04 eV for Co (5%; 2 molecules; 0.17 eV in the final-state part alone). In tests on Al, Cu or Ru, a line moved by 0.02 eV on average and 0.07 at most with the holes twice as far apart, at the same coverage (6 holes, in PBEsol); by 0.01 eV on average and 0.02 at most with a finer k-mesh (6 holes, in PBEsol); by 0.04 eV on average and 0.14 at most with a cutoff of 600 eV and exact projectors (6 holes, in r²SCAN). At the top of a tall species the holes' distance moved one by 0.11 eV. No thicker slab of a metal was tested. No shift of a surface species from a free molecule was checked against measurements, and such a one also has the error of the face's vacuum level. The lines are for this coverage, and include the field of the species in the other cells. In three PBEsol tests outside metals, a quarter of the coverage moved a line by 0.14 to 0.37 eV, or 14 to 27% of the species' change to the vacuum level. A line also depends on its structure: bonds 0.02 Å shorter moved one molecule's Hf 4f by 0.22 eV.", "substrate": {"about": "Its own lines are of a hole in a supercell of 36 atoms of the bulk crystal, at the slab's calculated lattice. The scales' crystals have lattices of their own, so even a pure metal's line can differ a little from the one that sets its scale.", "binding_energy_eV": {"Co 2p3/2": {"r²SCAN": 778.42, "RPBE": 778.29, "PBEsol": 778.35}}, "clean_face's_work_function_eV": {"r²SCAN": 5.01, "RPBE": 4.78, "PBEsol": 5.1}, "work_function_with_the_species_in_r²SCAN_eV": 4.46}, "lines": [{"line": "Si 2p3/2", "atom": "Si1", "which_is": "Si in C3H7ClSi, bonded to C and Cl, and to 2 Co of the surface", "atoms_like_it_with_itself": 1, "bond_lengths_ang": {"C": [1.87], "Cl": [2.18], "surface Co": [2.15, 2.34]}, "height_over_the_clean_face's_outermost_heavy_atom_ang": 1.9, "binding_energy_eV": {"r²SCAN": 99.73, "RPBE": 99.86, "PBEsol": 99.96}, "shifts": [{"from": "free Si(nPr)Cl3's Si bonded to C and 3 Cl", "eV": {"r²SCAN": -4.15, "RPBE": -4.04, "PBEsol": -3.7}, "initial-state_part_in_r²SCAN_eV": -0.87, "final-state_part_in_r²SCAN_eV": -3.28}], "in_r²SCAN": {"bader_charge_without_and_with_the_hole_e": [1.58, 0.58], "species'_gain_of_bader_electrons_with_the_hole": 1.46, "correction_for_the_hole's_images_already_included_eV": 0.0}}, {"line": "Cl 2p3/2", "atom": "Cl2", "which_is": "Cl, bonded to 3 Co of the surface", "atoms_like_it_with_itself": 2, "bond_lengths_ang": {"surface Co": [2.32, 2.35, 2.37]}, "height_over_the_clean_face's_outermost_heavy_atom_ang": 1.9, "binding_energy_eV": {"r²SCAN": 198.71, "RPBE": 198.75, "PBEsol": 198.78}, "shifts": [{"from": "free Si(nPr)Cl3's Cl bonded to Si", "eV": {"r²SCAN": -2.43, "RPBE": -2.51, "PBEsol": -2.25}, "initial-state_part_in_r²SCAN_eV": 0.71, "final-state_part_in_r²SCAN_eV": -3.14}], "in_r²SCAN": {"bader_charge_without_and_with_the_hole_e": [-0.56, -0.05], "species'_gain_of_bader_electrons_with_the_hole": 0.59, "range_of_the_like_atoms'_initial-state_shifts_from_this_one_eV": [0.0, 0.08], "correction_for_the_hole's_images_already_included_eV": -0.01}}, {"line": "C 1s", "atom": "C3", "which_is": "C in C3H7ClSi, bonded to 2 H, C and Si", "atoms_like_it_with_itself": 1, "bond_lengths_ang": {"H": [1.1, 1.1], "C": [1.53], "Si": [1.87]}, "height_over_the_clean_face's_outermost_heavy_atom_ang": 3.4, "binding_energy_eV": {"r²SCAN": 283.87, "RPBE": 283.92, "PBEsol": 283.95}, "shifts": [{"from": "free Si(nPr)Cl3's C bonded to 2 H, C and Si", "eV": {"r²SCAN": -1.73, "RPBE": -1.86, "PBEsol": -1.65}, "initial-state_part_in_r²SCAN_eV": 0.29, "final-state_part_in_r²SCAN_eV": -2.02}], "in_r²SCAN": {"bader_charge_without_and_with_the_hole_e": [-0.72, -1.35], "species'_gain_of_bader_electrons_with_the_hole": 0.85, "correction_for_the_hole's_images_already_included_eV": -0.11}}, {"line": "Cl 2p3/2", "atom": "Cl4", "which_is": "Cl in C3H7ClSi, bonded to Si, and to Co of the surface", "atoms_like_it_with_itself": 1, "bond_lengths_ang": {"Si": [2.18], "surface Co": [2.62]}, "height_over_the_clean_face's_outermost_heavy_atom_ang": 2.7, "binding_energy_eV": {"r²SCAN": 198.74, "RPBE": 198.79, "PBEsol": 198.79}, "shifts": [{"from": "free Si(nPr)Cl3's Cl bonded to Si", "eV": {"r²SCAN": -2.39, "RPBE": -2.47, "PBEsol": -2.24}, "initial-state_part_in_r²SCAN_eV": 0.39, "final-state_part_in_r²SCAN_eV": -2.78}], "in_r²SCAN": {"bader_charge_without_and_with_the_hole_e": [-0.73, -0.09], "species'_gain_of_bader_electrons_with_the_hole": 0.75, "correction_for_the_hole's_images_already_included_eV": -0.03}}, {"line": "C 1s", "atom": "C5", "which_is": "C in C3H7ClSi, bonded to 2 H and 2 C", "atoms_like_it_with_itself": 1, "bond_lengths_ang": {"H": [1.09, 1.09], "C": [1.52, 1.53]}, "height_over_the_clean_face's_outermost_heavy_atom_ang": 4.3, "doubt": "With a hole in every cell the work function is under 2 eV, so the species probably draws too many electrons. In one such test, putting the holes twice as far apart cut those by 30%, and the line by 0.11 eV. The hole draws much of an electron from the slab, although it lies over 4 Å above the surface. That state may be weak in a spectrum, whose main line would then lie higher.", "binding_energy_eV": {"r²SCAN": 284.72, "RPBE": 284.82, "PBEsol": 284.79}, "shifts": [{"from": "free Si(nPr)Cl3's C bonded to 2 H and 2 C", "eV": {"r²SCAN": -1.27, "RPBE": -1.34, "PBEsol": -1.16}, "initial-state_part_in_r²SCAN_eV": 0.27, "final-state_part_in_r²SCAN_eV": -1.54}], "in_r²SCAN": {"bader_charge_without_and_with_the_hole_e": [0.08, -1.05], "species'_gain_of_bader_electrons_with_the_hole": 0.75, "correction_for_the_hole's_images_already_included_eV": -0.33}}, {"line": "C 1s", "atom": "C6", "which_is": "C in C3H7ClSi, bonded to 3 H and C", "atoms_like_it_with_itself": 1, "bond_lengths_ang": {"H": [1.09, 1.09, 1.09], "C": [1.52]}, "height_over_the_clean_face's_outermost_heavy_atom_ang": 5.6, "doubt": "With a hole in every cell the work function is under 2 eV, so the species probably draws too many electrons. In one such test, putting the holes twice as far apart cut those by 30%, and the line by 0.11 eV. The hole draws much of an electron from the slab, although it lies over 4 Å above the surface. That state may be weak in a spectrum, whose main line would then lie higher.", "binding_energy_eV": {"r²SCAN": 285.27, "RPBE": 285.28, "PBEsol": 285.25}, "shifts": [{"from": "free Si(nPr)Cl3's C bonded to 3 H and C", "eV": {"r²SCAN": -0.49, "RPBE": -0.68, "PBEsol": -0.46}, "initial-state_part_in_r²SCAN_eV": 0.31, "final-state_part_in_r²SCAN_eV": -0.8}], "in_r²SCAN": {"bader_charge_without_and_with_the_hole_e": [-0.02, -1.12], "species'_gain_of_bader_electrons_with_the_hole": 0.8, "correction_for_the_hole's_images_already_included_eV": -0.27}}, {"line": "Co 2p3/2", "atom": "Co7", "which_is": "surface Co bonded to 9 Co, and to Si and Cl of the species", "atoms_like_it_with_itself": 1, "bond_lengths_ang": {"Co": "2.40 to 2.54", "species Si": [2.34], "species Cl": [2.4]}, "height_over_the_clean_face's_outermost_heavy_atom_ang": 0.2, "doubt": "The atom has a moment, so its measured line is split by the hole's spin, and this is only about the mean of those parts.", "binding_energy_eV": {"r²SCAN": 778.25, "RPBE": 778.13, "PBEsol": 778.17}, "shifts": [{"from": "the substrate's own line", "eV": {"r²SCAN": -0.16, "RPBE": -0.16, "PBEsol": -0.18}, "initial-state_part_in_r²SCAN_eV": -0.28, "final-state_part_in_r²SCAN_eV": 0.12}], "in_r²SCAN": {"bader_charge_without_and_with_the_hole_e": [-0.01, -0.09], "moment_without_and_with_the_hole_muB": [1.61, 0.36], "correction_for_the_hole's_images_already_included_eV": 0.0}}, {"line": "Co 2p3/2", "atom": "Co8", "which_is": "surface Co bonded to 9 Co, and to Cl of the species", "atoms_like_it_with_itself": 6, "bond_lengths_ang": {"Co": "2.38 to 2.53", "species Cl": [2.34]}, "height_over_the_clean_face's_outermost_heavy_atom_ang": 0.0, "doubt": "The atom has a moment, so its measured line is split by the hole's spin, and this is only about the mean of those parts.", "binding_energy_eV": {"r²SCAN": 778.27, "RPBE": 778.08, "PBEsol": 778.13}, "shifts": [{"from": "the substrate's own line", "eV": {"r²SCAN": -0.14, "RPBE": -0.22, "PBEsol": -0.22}, "initial-state_part_in_r²SCAN_eV": -0.15, "final-state_part_in_r²SCAN_eV": 0.01}], "in_r²SCAN": {"bader_charge_without_and_with_the_hole_e": [0.15, 0.02], "moment_without_and_with_the_hole_muB": [1.88, 0.55], "correction_for_the_hole's_images_already_included_eV": 0.0}}, {"line": "Co 2p3/2", "atom": "Co9", "which_is": "surface Co bonded to 9 Co, and to Si of the species", "atoms_like_it_with_itself": 1, "bond_lengths_ang": {"Co": "2.35 to 2.53", "species Si": [2.15]}, "height_over_the_clean_face's_outermost_heavy_atom_ang": -0.1, "doubt": "The atom has a moment, so its measured line is split by the hole's spin, and this is only about the mean of those parts.", "binding_energy_eV": {"r²SCAN": 778.45, "RPBE": 778.33, "PBEsol": 778.36}, "shifts": [{"from": "the substrate's own line", "eV": {"r²SCAN": 0.03, "RPBE": 0.04, "PBEsol": 0.01}, "initial-state_part_in_r²SCAN_eV": -0.13, "final-state_part_in_r²SCAN_eV": 0.16}], "in_r²SCAN": {"bader_charge_without_and_with_the_hole_e": [-0.37, -0.38], "moment_without_and_with_the_hole_muB": [1.41, 0.28], "correction_for_the_hole's_images_already_included_eV": 0.0}}], "agreement_of_the_functionals": {"shifts_whose_sign_they_agree_on": 8, "shifts_whose_sign_they_disagree_on": 0, "other_shifts_within_0.1_eV_of_zero_in_one_or_more": 1, "their_mean_span": "0.19 eV, or 13% of the shifts' mean size"}, "clean_face's_top_atoms'_binding_energies_in_r²SCAN_eV": ["Co bonded to 9 Co, 0.0 Å deep: 778.28", "Co bonded to 12 Co, 1.9 Å deep: 778.47"], "structure": {"about": "In Å, with z along the outward normal. The atoms with lines are numbered, and the rest of the species and the slab's nearest atoms follow.", "cell_ang": [[9.853, 0.0, 0.0], [-4.927, 8.533, 0.0], [0.0, 0.0, 23.0]], "atoms": ["Si1 0.00 0.00 0.00", "Cl2 4.26 0.04 0.01", "C3 0.89 0.51 1.56", "Cl4 -1.77 -0.99 0.79", "C5 0.20 1.55 2.44", "C6 1.00 1.84 3.71", "Co7 -0.73 1.45 -1.69", "Co8 -3.25 1.47 -1.87", "Co9 0.52 -0.72 -1.96", "H 1.99 2.21 3.46", "H 1.12 0.94 4.31", "H 0.50 2.59 4.32", "H -0.81 1.20 2.71", "H 0.06 2.48 1.87", "H 1.08 -0.41 2.13", "H 1.87 0.89 1.24", "Cl -2.18 2.34 0.02", "Co -2.00 3.65 -1.84", "Co 5.43 -0.71 -1.85", "Co 0.46 -2.11 -3.86", "Co 4.15 1.49 -1.83", "Co 1.72 0.04 -3.84", "Co 2.90 -0.70 -1.79", "Co -2.00 2.17 -3.76", "Co -0.78 0.06 -3.78", "Co -4.46 2.16 -3.81", "Co -3.22 0.03 -3.79", "Co 1.70 -2.80 -1.92", "Co 1.66 1.46 -1.90", "Co -0.74 -2.81 -1.90", "Co 0.49 3.60 -1.91", "Co -4.48 3.60 -1.92", "Co -1.99 -0.71 -1.81", "Co 0.45 2.16 -3.80", "Co 2.93 -2.08 -3.80", "Co -1.99 -2.08 -3.80", "Co 4.17 0.04 -3.77", "Co -3.22 4.30 -3.82", "Co 4.17 -2.83 -1.92", "Co 4.16 -4.23 -3.82", "Co -3.23 -2.82 -1.92"]}, "run_times": ["the ground state of a slab in VASP, in PBEsol and then RPBE and then r²SCAN (78 atoms): 9,147 s on 16 vCPUs (AMD EPYC).", "a core hole of a slab in VASP, in PBEsol and then RPBE and then r²SCAN, 9 runs (78 atoms): 5,038 to 9,208 s each on 16 vCPUs (AMD EPYC, Intel Xeon)."]}